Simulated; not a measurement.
{"formula": "SrCu5Au7", "space_group": "Imm2", "property": "Bader charges", "method": {"name": "r²SCAN, with Bader's analysis of the density", "program": "our DFT code", "known_error": "In our tests on over 100 crystals, our DFT code's and VASP's mean charges of an element differed by 0.01 e in the median, and by about 0.3 e at most, in perchlorates, where our DFT code's match a calculation with all the electrons."}, "notes": ["Sites are numbered by element in the order of the structure's list, and are given only where an element's atoms differ by 0.05 e or more.", "A Bader charge is not an oxidation state: in a salt it's usually smaller, and in an alloy it also counts how the atoms share the space.", "Our own script averages the atoms' charges, and gives any maximum of the density on a bond between two like atoms of a non-metal or metalloid to those atoms.", "Electrons between the atoms, as in an electride, count as an atom's unless the density has a maximum there.", "The values leave out spin–orbit coupling."], "values": {"mean_charges_e": {"Sr": 1.44, "Cu": 0.23, "Au": -0.37}, "charges_of_unlike_sites_e": {"Cu1": 0.18, "Cu2": 0.25, "Au1": -0.26, "Au2": -0.41, "Au3": -0.38, "Au4": -0.46, "Au5": -0.32}, "mean_basin_volumes_Å3": {"Sr": 16.4, "Cu": 11.9, "Au": 19.8}}, "structure": {"cell": {"a": 5.231, "b": 9.048, "c": 9.079}, "sites": [["Sr", "2a", 0, 0, 0], ["Cu", "2b", 0, 0.5, 0.2622], ["Cu", "8e", 0.2486, 0.255, 0.2466], ["Au", "2a", 0, 0, 0.3437], ["Au", "2a", 0, 0, 0.6622], ["Au", "2b", 0, 0.5, 0.7227], ["Au", "4d", 0, 0.2885, 0.4922], ["Au", "4d", 0, 0.3441, 0.0019]], "relaxed_in": "r²SCAN", "starting_structure": "a calculated one from the Alexandria database"}, "ground_state": {"method": "r²SCAN", "program": "our DFT code", "energy_above_hull_meV_per_atom": 26, "magnetic_order": "none"}, "run_times": {"this_property": ["Our DFT code, r²SCAN single point with Bader charges (13 atoms, 500 k-points): 31 s on 16 vCPUs (AMD EPYC)."]}}